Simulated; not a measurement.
{"formula": "Na2CuU2S6", "space_group": "C2/c", "property": "relaxed structure and formation energy", "method": {"name": "r²SCAN", "program": "dft", "known_error": "On compounds of Pa to Cm in our tests, with or without rVV10, it missed over 50 measured formation enthalpies by 0.07 to 0.08 eV per atom and 147 volumes by 2.2% on average. Its competing phases and elements may have used any of our builds. Put on one zero, their energies agreed within 0.13 meV per atom in nine of ten, but about one magnetic run in fifty ended in another state."}, "notes": ["A learned potential took the relaxation's first steps, and DFT finished it. No distortion of lower symmetry was looked for, except any that an order of spins or orbitals brings, so the crystal may be unstable against one.", "In our tests the cohesive energies of 22 transition metals missed by 0.4 eV per atom on average, and a compound carries its elements' errors in proportion.", "In our tests the cohesive energies of Th to Cm missed by up to 1 eV per atom.", "A label such as U1 counts that element's sites, in the structure's order.", "The formation energy is relative to bcc Na, fcc Cu, α-U and orthorhombic S₈.", "A partly filled 5f shell has several states in r²SCAN, and a calculation can end in one that is up to 0.1 eV per atom above the lowest, with another gap and another ranking of the magnetic orders. An order of the 5f electrons can distort a crystal far more here than it really does: in our tests it strained a cubic one by 3.5%.", "The moments on uranium are the spins alone, without the orbital moment, which opposes the spin and is usually as large or larger. The real moments on uranium, and their order, may be quite different, or they may vanish.", "Uranium has no stable isotope, so this crystal is radioactive.", "r²SCAN can choose the wrong magnetic order, or give one to a crystal that really has none."], "caution": "Some of these results are doubtful; see the notes after them.", "values": {"formation_energy_eV_per_atom": -1.465, "cohesive_energy_eV_per_atom": 4.62, "band_gap_eV": 0.24, "gap_is_direct": false, "least_direct_gap_eV": 0.26, "density_g_per_cm3": 4.76, "volume_Å3_per_atom": 24.65, "magnetic_order": "ferromagnetic", "kind_of_order_is_decided_in_this_method": false, "net_moment_μB_per_formula_unit": 3.0, "dimensions_of_bonding": 3, "is_polar": false, "nearest_neighbours_Å": {"Cu–S": 2.34, "U–S": 2.61, "Na–S": 2.81}, "neighbours": {"Na": "6 S at 2.81 to 2.97 Å [NaS₆ octahedron, angles 77 to 113°]", "Cu": "4 S (2 at 2.34 and 2 at 2.39 Å) and 1 U at 3.31 Å [CuS₄, with angles of 100, 107, 108 and 133°]", "U1": "6 S (2 at 2.64, 2 at 2.70 and 2 at 2.75 Å) and 1 Cu at 3.31 Å [US₆ octahedron, angles 82 to 108°]", "U2": "6 S (2 at 2.61, 2 at 2.64 and 2 at 2.71 Å) [US₆ octahedron, angles 84 to 106°]", "S1 and S3": "1 Cu at 2.34 to 2.39 Å, 2 U at 2.64 to 2.75 Å and 2 Na at 2.87 to 2.97 Å", "S2": "2 U at 2.61 and 2.64 Å and 2 Na at 2.81 and 2.85 Å"}, "shortest_distances_of_other_pairs_Å": {"Na–Cu": 3.6, "Na–Na": 3.75, "U–U": 3.98, "Na–U": 3.99}}, "structure": {"cell": {"a": 6.526, "b": 12.627, "c": 13.399, "beta": 100.8}, "sites": [["Na", "8f", 0.2414, 0.1015, 0.4976], ["Cu", "4e", 0, 0.3264, 0.25], ["U", "4e", 0, 0.5887, 0.25], ["U", "4e", 0, 0.9088, 0.25], ["S", "8f", 0.128, 0.4356, 0.1349], ["S", "8f", 0.1311, 0.0509, 0.1357], ["S", "8f", 0.1819, 0.2493, 0.6609]], "relaxed_in": "r²SCAN", "before_relaxation": {"source": "a calculated one from the Alexandria database", "space_group": "C2/m", "cell": {"a": 6.515, "b": 12.476, "c": 6.981, "beta": 106.3}, "sites": [["Na", "4g", 0, 0.1528, 0], ["Cu", "2c", 0, 0, 0.5], ["U", "4h", 0, 0.3392, 0.5], ["S", "4i", 0.2355, 0, 0.3112], ["S", "8j", 0.2456, 0.1905, 0.7252]]}}, "notes_on_the_results": {"notes": ["The crystal's relaxation began in space group C2/m with 11 atoms in the primitive cell, and didn't keep that symmetry.", "Through its 6 S, Na shares edges with 3 Na, 1 Cu and 4 U, and corners with 2 Cu and 4 U. Through its 4 S, Cu shares edges with 2 Na and 3 U, and corners with 4 Na and 2 U. Through its 6 S, U1 shares edges with 4 Na, 1 Cu and 3 U, and corners with 4 Na and 2 Cu. Through its 6 S, U2 shares edges with 4 Na, 2 Cu and 3 U, and corners with 4 Na.", "No energy above the hull was calculated in this method.", "The magnetic order is undecided, since the lowest states are too close to rank with confidence.", "The band gap is indirect, from a point near k = (0.54, 0.12, −0.02) to Γ. Both edges of the gap belong to the majority spin. The least direct gap within one spin lies at a point near k = (0.51, 0.14, 0). r²SCAN puts the filled 5f levels of uranium too high and the empty ones too low, so the real gap may be much wider than r²SCAN's. Here k is in the reciprocal axes of the conventional cell.", "The crystal's relaxation moved far from the starting structure.", "The f electrons can settle in several states here, and a plain start needn't reach the lowest. So after a first relaxation and search of the magnetic orders, the DFT code searched for it, on coarse settings and with no symmetry imposed. The r²SCAN structure and order were then found again, starting from that search's orbitals, which have less symmetry than the structure that is given, as the final ones may. A lower state may still exist, as in a larger cell. Each search of the orbitals was also tried with a negligible U, of 10⁻⁶ eV, which can change where it ends. The crystal isn't compared with competing phases, since their orbitals weren't searched in that way. The ground state wasn't run with spin–orbit coupling."]}, "run_times": {"relaxation_and_ground_state": ["The learned potential PET-OMat, first guess at the structure, which DFT may not use (11 atoms): 9 s on 4 vCPUs (Intel Xeon).", "r²SCAN single point, 31 runs: from 27 s (11 atoms, 36 k-points, spin-polarised) to 35 min (44 atoms, 20 k-points, spin-polarised, light settings) on 4 vCPUs, summing to 5.5 h.", "r²SCAN single point, 10 runs (spin-polarised): from 28 s (11 atoms, 192 k-points, light settings) to 60 min (44 atoms, 48 k-points) on 16 vCPUs, summing to 2.3 h.", "r²SCAN relaxation, 14 runs (spin-polarised): from 78 s (22 atoms, 40 k-points, 4 steps) to 2.3 h (44 atoms, 20 k-points, 9 steps) on 16 vCPUs, summing to 4.0 h.", "r²SCAN single point (11 atoms, 192 k-points, light settings): 9 s on 4 vCPUs (AMD EPYC).", "r²SCAN single point, 17 runs (spin-polarised): from 14 s to 1.8 min (both of those: 22 atoms, 96 k-points, light settings) on 16 vCPUs, summing to 12 min.", "r²SCAN search for the lowest filling of the orbitals, 6 runs (22 atoms, spin-polarised, light settings): from 2.2 min (6 k-points) to 14 min (9 k-points) on 4 vCPUs (Intel Xeon), summing to 28 min.", "r²SCAN relaxation, with its SCF unconverged (44 atoms, 20 k-points, spin-polarised): 10 min on 16 vCPUs (Intel Xeon).", "r²SCAN single point with band energies, 3 runs (22 atoms, 96 k-points, spin-polarised): from 3.0 min (bands at 32 k-points) to 8.2 min (bands at 140 k-points) on 16 vCPUs (Intel Xeon), summing to 16 min.", "Together these used 134 vCPU-hours."]}}